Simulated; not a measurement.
{"formula": "Tl2SrNb2O7", "space_group": "C2/m", "property": "relaxed structure and formation energy", "method": {"name": "r²SCAN+rVV10", "program": "our DFT code", "known_error": "On layered crystals in our tests, it missed measured formation enthalpies by 0.08 eV per atom and volumes by 1.9% on average. Its competing phases and elements may have used any of our builds. Put on one zero, their energies agreed within 0.13 meV per atom in nine of ten, but about one magnetic run in fifty ended in another state."}, "notes": ["A learned potential took the relaxation's first steps, and DFT finished it. No distortion of lower symmetry was looked for, except any that an order of spins or orbitals brings, so the crystal may be unstable against one.", "The values with spin–orbit coupling rest on a further run, with no atom moved. All the others leave it out. In our tests on six compounds, our DFT code and VASP differed by 0.01 eV per atom on average in the coupling's effect on the formation energy.", "The hull is built from a list of measured and predicted phases of these elements, in the same method. Most of those were relaxed by a learned potential and then loosely by DFT, which in a few left the potential's cell as it was.", "In our tests the cohesive energies of 22 transition metals missed by 0.4 eV per atom on average, and a compound carries its elements' errors in proportion.", "Without spin–orbit coupling, which lowers free atoms of Tl, Pb, Bi and Po, the cohesive energy is too high.", "A label such as O1 counts that element's sites, in the structure's order.", "Our list of phases has no other structure of this formula, so none was compared.", "The gap in r²SCAN+rVV10 is typically 20 to 30% too narrow, by our tests."], "values": {"formation_energy_eV_per_atom": -2.58, "energy_above_hull_meV_per_atom": 0, "cohesive_energy_eV_per_atom": 5.92, "band_gap_eV": 1.8, "gap_is_direct": false, "least_direct_gap_eV": 2.45, "density_g_per_cm3": 7.39, "volume_Å3_per_atom": 14.86, "magnetic_order": "none", "formation_energy_with_spin_orbit_eV_per_atom": -2.551, "band_gap_with_spin_orbit_eV": 1.79, "least_direct_gap_with_spin_orbit_eV": 2.45, "dimensions_of_bonding": 3, "is_polar": false, "nearest_neighbours_Å": {"Nb–O": 1.86, "Tl–O": 2.58, "Sr–O": 2.73}, "neighbours": {"Tl": "4 O (1 at 2.58, 2 at 2.87 and 1 at 2.92 Å) [TlO₄, with angles of 90, 94, 101 and 157°; 3 more O at 3.13 to 3.16 Å]", "Sr": "12 O at 2.73 to 2.82 Å [SrO₁₂ cuboctahedron]", "Nb": "6 O at 1.86 to 2.09 Å [NbO₆ octahedron, uneven bonds, angles 83 to 99°]", "O1": "2 Nb at 2.09 Å (180° apart) and 4 Sr (2 at 2.81 and 2 at 2.82 Å)", "O2": "1 Nb at 1.86 Å and 4 Tl (1 at 2.58, 2 at 2.87 and 1 at 2.92 Å)", "O3": "2 Nb at 1.94 and 2.07 Å (167° apart) and 2 Sr at 2.73 and 2.76 Å"}, "shortest_distances_of_other_pairs_Å": {"Sr–Nb": 3.44, "Tl–Tl": 3.5, "Tl–Nb": 3.57, "Sr–Sr": 3.98, "Nb–Nb": 3.98}, "lowest_mixture_of_other_formulas": [{"formula": "Sr2Nb2O7", "space_group": "Pna2_1", "share_of_atoms": 0.458, "formation_energy_eV_per_atom": -3.254}, {"formula": "TlNbO3", "space_group": "P1", "share_of_atoms": 0.417, "formation_energy_eV_per_atom": -2.359, "structure_is_from": "the Materials Project"}, {"formula": "Tl2O", "space_group": "R-3m", "share_of_atoms": 0.125, "formation_energy_eV_per_atom": -0.68, "structure_is_from": "the Materials Project"}], "energy_above_that_mixture_meV_per_atom": -20}, "structure": {"cell": {"a": 5.648, "b": 5.617, "c": 11.442, "beta": 100.63}, "sites": [["Tl", "4i", 0.1884, 0, 0.3945], ["Sr", "2a", 0, 0, 0], ["Nb", "4i", 0.4152, 0, 0.8145], ["O", "2b", 0, 0.5, 0], ["O", "4i", 0.3798, 0, 0.6497], ["O", "8j", 0.1907, 0.2523, 0.8325]], "relaxed_in": "r²SCAN+rVV10", "before_relaxation": {"source": "a calculated one from the Alexandria database", "space_group": "C2/m", "cell": {"a": 5.756, "b": 5.712, "c": 11.803, "beta": 100.16}, "sites": [["Tl", "4i", 0.1917, 0, 0.3903], ["Sr", "2a", 0, 0, 0], ["Nb", "4i", 0.4141, 0, 0.8181], ["O", "2b", 0, 0.5, 0], ["O", "4i", 0.3849, 0, 0.6556], ["O", "8j", 0.1944, 0.2525, 0.8353]]}}, "notes_on_the_results": {"notes": ["Through its 4 O, Tl shares edges with 3 Tl, and corners with 6 Tl (Tl–O–Tl 94 to 157°) and 4 Nb. Through its 12 O, Sr shares faces with 4 Sr and 8 Nb, and corners with 4 Sr. Through its 6 O, Nb shares faces with 4 Sr, and corners with 4 Tl and 5 Nb (Nb–O–Nb 167 to 180°).", "The formation energy is relative to hcp Tl, fcc Sr (ferromagnetic in r²SCAN+rVV10, unlike the real metal; the moments lower that metal by about 8 meV per Sr atom), bcc Nb and O₂ molecules.", "No moments survive from a start with parallel spins.", "The band gap is indirect, from the zone-boundary point k = (0.5, 0.5, −0.5) to Γ. The least direct gap lies at the zone-boundary point k = (0, 0, 0.5). Here k is in the reciprocal axes of the conventional cell."]}, "run_times": {"relaxation_and_ground_state": ["The learned potential PET-MAD, first guess at the structure, which DFT may not use (12 atoms): 8 s on 4 vCPUs (AMD EPYC).", "Our DFT code, r²SCAN+rVV10 single point, 2 runs (12 atoms, 48 k-points): 14 s and 23 s (spin-polarised) on 4 vCPUs (Intel Xeon).", "Our DFT code, r²SCAN+rVV10 relaxation, 2 runs (12 atoms): 14 s (48 k-points, 11 steps) and 16 s (256 k-points, 2 steps) on 16 vCPUs (Intel Xeon).", "Our DFT code, r²SCAN+rVV10 single point with band energies (12 atoms, 48 k-points, bands at 103 k-points): 6 s on 16 vCPUs (Intel Xeon).", "Our DFT code, r²SCAN+rVV10 single point with band energies (12 atoms, 48 k-points, bands at 28 k-points): 17 s on 4 vCPUs (Intel Xeon).", "Our DFT code, r²SCAN+rVV10+SOC single point with band energies (12 atoms, 48 k-points, bands at 11 k-points): 18 s on 16 vCPUs (Intel Xeon).", "Together these used 19 vCPU-minutes."]}}